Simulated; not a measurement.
{"series": "A molecule breaks one of a surface atom's bonds (the etchant: X₂; the proton's relay: none; the surface: Ge(111), with one H on each top Ge atom; the site: 1; the bond: to *Ge (a back bond); the atom's end groups: X₃; the atom's bonds to the solid: 1; the earlier steps: 2 × HX)", "what_changes": "the halogen X", "about": "These values are gathered from the members' own records, and the series may have further members that aren't given here. A pair of members is compared in the methods that have both. The methods disagree on it if two put it in opposite orders, each by more than any stated margin, and it's otherwise too close to tell if one is within that margin. Signs are counted likewise. A percentage is null where the mean size is within the margin. Agreement between methods doesn't show that they're right.", "quantities": [{"quantity": "the adsorption energy, in eV", "methods_and_checks": ["Plane-wave PAW DFT on slabs in the DFT code, with no zero-point terms. A learned potential proposed the structures, r²SCAN+rVV10 converged them, and any other method is a single point on those. Where 17 saddles from the same search were set against experiments, mostly for small molecules on silicon and metals, r²SCAN+rVV10's energy from the gas was off by 0.38 eV on average (70% of their mean size), and too low in 16. Against seven measured activation energies of eliminations from silanes, halodisilanes and germanes in the gas, r²SCAN+rVV10 with zero-point terms was off by 0.18 eV on average (8%), and missed our mark on the changes between like reactions (0.28 eV off, or about 100% of their mean size). On those molecules ωB97M-V (7%) and CCSD(T) (5%) met our marks. The highest step of one atom's removal didn't predict the measured activation energies of eight whole etches of Si and SiO₂, and missed our mark. Three of those, all by halogens or their atoms, had a stage for which no path to a stable product was found, and the other five were off by 0.8 eV on average (about 80%). RPBE has no dispersion term, so can put a state that dispersion binds, as it does a large adsorbed molecule, far too high. The methods' agreement is therefore also counted without it."], "members": [{"member": "Br", "note": "Its own record lists a doubt. A search for the etchant's first reaction there has a record of its own. Earlier steps left its group in a pit, and the value includes the relief of any strain there.", "r²SCAN+rVV10": -0.48, "HSE06-D3(BJ)": -0.52, "rev-vdW-DF2": -0.49, "RPBE": 0.12}, {"member": "I", "note": "Its own record lists a doubt. A search for the etchant's first reaction there has a record of its own. Earlier steps left its group in a pit, and the value includes the relief of any strain there.", "r²SCAN+rVV10": -0.66, "HSE06-D3(BJ)": -0.83, "rev-vdW-DF2": -0.7, "RPBE": 0.02}], "agreement": {"margin": 0.03, "all methods but RPBE": {"on_each_member's_sign": {"agree": 2, "disagree": 0}, "on_each_pair's_order": {"agree": 1, "disagree": 0}}, "all methods": {"on_each_member's_sign": {"agree": 0, "disagree": 1, "too_close_to_tell": 1}, "on_each_pair's_order": {"agree": 1, "disagree": 0}}, "HSE06-D3(BJ) against r²SCAN+rVV10": {"on_each_member's_sign": {"agree": 2, "disagree": 0}, "on_each_pair's_order": {"agree": 1, "disagree": 0}, "mean_difference": -0.105, "mean_absolute_difference_as_percent_of_the_mean_size": 18.4, "mean_absolute_difference_in_changes_between_members_as_percent_of_their_mean_size": 72.2}, "rev-vdW-DF2 against r²SCAN+rVV10": {"on_each_member's_sign": {"agree": 2, "disagree": 0}, "on_each_pair's_order": {"agree": 1, "disagree": 0}, "mean_difference": -0.025, "mean_absolute_difference_as_percent_of_the_mean_size": 4.4, "mean_absolute_difference_in_changes_between_members_as_percent_of_their_mean_size": 16.7}, "RPBE against r²SCAN+rVV10": {"on_each_member's_sign": {"agree": 0, "disagree": 1, "too_close_to_tell": 1}, "on_each_pair's_order": {"agree": 1, "disagree": 0}, "mean_difference": 0.64, "mean_absolute_difference_as_percent_of_the_mean_size": 112.3, "mean_absolute_difference_in_changes_between_members_as_percent_of_their_mean_size": 44.4}}}, {"quantity": "the reaction energy, in eV", "methods_and_checks": ["Plane-wave PAW DFT on slabs in the DFT code, with no zero-point terms. A learned potential proposed the structures, r²SCAN+rVV10 converged them, and any other method is a single point on those. Where 17 saddles from the same search were set against experiments, mostly for small molecules on silicon and metals, r²SCAN+rVV10's energy from the gas was off by 0.38 eV on average (70% of their mean size), and too low in 16. Against seven measured activation energies of eliminations from silanes, halodisilanes and germanes in the gas, r²SCAN+rVV10 with zero-point terms was off by 0.18 eV on average (8%), and missed our mark on the changes between like reactions (0.28 eV off, or about 100% of their mean size). On those molecules ωB97M-V (7%) and CCSD(T) (5%) met our marks. The highest step of one atom's removal didn't predict the measured activation energies of eight whole etches of Si and SiO₂, and missed our mark. Three of those, all by halogens or their atoms, had a stage for which no path to a stable product was found, and the other five were off by 0.8 eV on average (about 80%). RPBE has no dispersion term, so can put a state that dispersion binds, as it does a large adsorbed molecule, far too high. The methods' agreement is therefore also counted without it."], "members": [{"member": "Br", "note": "Its own record lists a doubt. A search for the etchant's first reaction there has a record of its own. Earlier steps left its group in a pit, and the value includes the relief of any strain there.", "r²SCAN+rVV10": -1.84, "HSE06-D3(BJ)": -1.58, "rev-vdW-DF2": -1.59, "RPBE": -2.17}, {"member": "I", "note": "Its own record lists a doubt. A search for the etchant's first reaction there has a record of its own. Earlier steps left its group in a pit, and the value includes the relief of any strain there.", "r²SCAN+rVV10": -1.11, "HSE06-D3(BJ)": -0.86, "rev-vdW-DF2": -0.91, "RPBE": -1.51}], "agreement": {"margin": 0.03, "all methods but RPBE": {"on_each_member's_sign": {"agree": 2, "disagree": 0}, "on_each_pair's_order": {"agree": 1, "disagree": 0}}, "all methods": {"on_each_member's_sign": {"agree": 2, "disagree": 0}, "on_each_pair's_order": {"agree": 1, "disagree": 0}}, "HSE06-D3(BJ) against r²SCAN+rVV10": {"on_each_member's_sign": {"agree": 2, "disagree": 0}, "on_each_pair's_order": {"agree": 1, "disagree": 0}, "mean_difference": 0.255, "mean_absolute_difference_as_percent_of_the_mean_size": 17.3, "mean_absolute_difference_in_changes_between_members_as_percent_of_their_mean_size": 1.4}, "rev-vdW-DF2 against r²SCAN+rVV10": {"on_each_member's_sign": {"agree": 2, "disagree": 0}, "on_each_pair's_order": {"agree": 1, "disagree": 0}, "mean_difference": 0.225, "mean_absolute_difference_as_percent_of_the_mean_size": 15.3, "mean_absolute_difference_in_changes_between_members_as_percent_of_their_mean_size": 6.8}, "RPBE against r²SCAN+rVV10": {"on_each_member's_sign": {"agree": 2, "disagree": 0}, "on_each_pair's_order": {"agree": 1, "disagree": 0}, "mean_difference": -0.365, "mean_absolute_difference_as_percent_of_the_mean_size": 24.7, "mean_absolute_difference_in_changes_between_members_as_percent_of_their_mean_size": 9.6}}}]}